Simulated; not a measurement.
{"formula": "NdMg12", "space_group": "I4/mmm", "property": "orbital make-up of the electronic states", "method": {"name": "r²SCAN, with Löwdin's projections of the states", "program": "our DFT code", "known_error": "In our tests on 61 crystals, our DFT code and VASP agreed within 0.05 eV on a centre and 1 point on a share nine times in ten, but another choice of orbitals often changes a share by 10 to 60% of itself, and typically moves a centre by 0.1 eV, or by 0.3 for an early metal's d and 0.7 for a metal's p."}, "notes": ["Our DFT code projects the states on free atoms' orbitals, made orthogonal by Löwdin's method, and our own script averages over energy, so counts and shares are approximate.", "A shell's centre is the mean energy of the middle 80% of its filled states, over all its element's atoms, and its marks are the means around their 10% and 90% points. Its count includes its share of the bonds, so a formally empty shell has one too.", "Energies are from the Fermi level, and states are counted down to −17 eV. A shell may have gaps between its marks, so its centre is a mean and needn't be a level. Weight in a distant band can pull a mark far out, and the centre too.", "Densities of states are of both spins, and are converged to about 5%, except beside narrow peaks and in dips. Those at the Fermi level are averaged over about 0.1 eV, so beside a steep edge they take in its tail.", "The d shell of Nd is wide enough to take in part of the neighbours' states, so its weight in the filled states and at the Fermi level can be too high.", "The remaining notes are on the crystal's structure and ground state.", "Nd is calculated as trivalent, with its 4f electrons held in the core, so their moment and levels are left out. Its PAW file is pslibrary's, regenerated with an added f projector that was set by agreement with VASP."], "caution": "Some of these results are doubtful; see the notes after them.", "structure": {"cell": {"a": 10.266, "c": 5.89}, "sites": [["Nd", "2a", 0, 0, 0], ["Mg", "8f", 0.25, 0.25, 0.25], ["Mg", "8i", 0.3518, 0, 0], ["Mg", "8j", 0.2873, 0.5, 0]], "relaxed_in": "r²SCAN", "starting_structure": "a measured one from the Crystallography Open Database"}, "values": {"filled_shells": {"Nd 5d": {"electrons_per_atom": 3.0, "centre_eV": -1.16, "lower_mark_eV": -3.2, "upper_mark_eV": -0.2}}, "states_at_the_fermi_level_per_eV_per_atom": 0.36, "mean_states_per_eV_per_atom_in_ranges_from_the_fermi_level": {"−1.5 to 0 eV": 0.48, "−0.3 to 0 eV": 0.38, "0 to 0.3 eV": 0.37, "0 to 1.5 eV": 0.45}, "shares_at_the_fermi_level_percent": {"Nd 5d": 25, "the rest": 75}, "states_at_the_fermi_level_per_eV_per_atom_of_its_element": {"Nd 5d": 1.17}}, "ground_state": {"method": "r²SCAN", "program": "our DFT code", "energy_above_hull_meV_per_atom": 0, "magnetic_order_without_4f_moments": "none"}, "notes_on_the_results": {"notes": ["Within 1.5 eV of the Fermi level the density of states, per eV and atom and averaged over about 0.1 eV, is highest (0.71) at +1.40 eV. Within 1.5 eV of the Fermi level it is lowest (0.29) at +0.65 eV.", "The rest of the states lies in shells that aren't named, such as most elements' outer s, or in no orbital, as between the atoms. At the Fermi level it is so large that the named shells are a poor description. Most metals' empty p shells aren't projected on, so their neighbours' counts and shares take in part of that weight."]}, "run_times": {"this_property": ["Our DFT code, r²SCAN single point with density of states (13 atoms, 7×7×7 k-mesh, 13×13×13 k-mesh for the density of states): 29 s on 16 vCPUs (AMD EPYC)."]}}